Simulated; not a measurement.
{"formula": "SrScInBr6", "space_group": "P-31c", "property": "effective masses", "method": {"name": "r²SCAN+rVV10 without spin–orbit coupling or phonons, as the bare bands' conductivity masses, averaged over each edge's carriers at 300 K", "program": "The DFT code and BoltzTraP2 26.3.1", "known_error": "In our tests against HSE06 with spin–orbit coupling, r²SCAN's mean masses were 8% off for the electrons of 12 semiconductors and 13% off for the holes of nine, which were mostly too light."}, "notes": ["A carrier's mass is the harmonic mean over directions.", "The distance to the next band is the least at one k-point, among the states within 0.1 eV of the edge.", "The remaining notes are on the crystal's structure and ground state.", "The gap of a halide in r²SCAN+rVV10 is typically 25 to 35% too narrow, by our tests."], "structure": {"cell": {"a": 7.455, "c": 13.092}, "sites": [["Sr", "2c", "1/3", "2/3", 0.25], ["Sc", "2d", "2/3", "1/3", 0.25], ["In", "2b", 0, 0, 0], ["Br", "12i", 0.0379, 0.3853, 0.6306]], "relaxed_in": "r²SCAN+rVV10", "starting_structure": "a calculated one from the Alexandria database"}, "values": {"electron_mass_mₑ": 2.6, "electron_masses_by_direction_mₑ": {"in the ab plane": 2.9, "along c": 2.1}, "electron_density_of_states_mass_mₑ": 4.2, "effective_density_of_conduction_states_at_300_K_per_cm3": 2.2e+20, "conduction_bottom_at": "M", "distance_to_the_next_conduction_band_eV": 0.02, "hole_mass_mₑ": 0.7, "hole_masses_by_direction_mₑ": {"in the ab plane": 0.68, "along c": 0.73}, "hole_density_of_states_mass_mₑ": 0.67, "effective_density_of_valence_states_at_300_K_per_cm3": 1.4e+19, "valence_top_at": "Γ", "distance_to_the_next_valence_band_eV": 0.45}, "ground_state": {"method": "r²SCAN+rVV10", "program": "dft", "energy_above_hull_meV_per_atom": 49, "magnetic_order": "none"}, "run_times": {"this_property": ["r²SCAN+rVV10 single point with band energies, 6 runs (18 atoms, 18 k-points): from 8 s (bands at 12 k-points) to 49 s (bands at 320 k-points) on 16 vCPUs, summing to 2.4 min.", "BoltzTraP2, band interpolation and Boltzmann transport (18 atoms, 8 bands, 226 irreducible k-points): 16 s on 4 vCPUs (AMD EPYC).", "Together these used 40 vCPU-minutes."]}}